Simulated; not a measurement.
{"formula": "Pb3Zn3V2TeO14", "space_group": "P321", "property": "Pockels effect", "method": {"name": "r²SCAN perturbation theory for χ⁽²⁾, the Raman tensors, the Born charges and the vibrations at Γ, in a clamped cell at 0 K and at low optical frequency", "program": "The DFT code, with our own scripts for combining those by Veithen, Gonze and Ghosez's formula", "known_error": "The error of these figures isn't known, since our tests against measurement counted no such run."}, "notes": ["A direction in square brackets is a lattice vector's.", "r²SCAN can make the gap of an oxide of Zn far too narrow and the electrons' response too large, as in our tests it made ZnO's d₃₃ three times what Zu et al. (arXiv:2304.14532) measured.", "The values leave out spin–orbit coupling.", "The remaining notes are on the crystal's structure and ground state.", "In our tests on thirteen oxides of pentavalent V, the gap in r²SCAN was from 13% narrower than the measured one to 30% wider, and more often wider.", "With spin–orbit coupling a gap in r²SCAN is usually too narrow, so it needn't be nearer the real one than the gap without."], "values": {"largest_r_pm_per_V": null, "largest_n3r_pm_per_V": null, "largest_n3r_over_the_permittivity_along_the_field_pm_per_V": null}, "structure": {"cell": {"a": 8.637, "c": 5.189}, "sites": [["Pb", "3e", 0.393, 0, 0], ["Zn", "3f", 0.7572, 0, 0.5], ["V", "2d", "1/3", "2/3", 0.5492], ["Te", "1a", 0, 0, 0], ["O", "2d", "1/3", "2/3", 0.2263], ["O", "6g", 0.0873, 0.2101, 0.2131], ["O", "6g", 0.1917, 0.7355, 0.6714]], "relaxed_in": "r²SCAN", "starting_structure": "a measured one from the Crystallography Open Database"}, "ground_state": {"method": "r²SCAN", "program": "dft", "energy_above_hull_meV_per_atom": 0, "magnetic_order": "none"}, "notes_on_the_results": {"notes": ["This run failed a check, so its figures are only in these notes, as calculated, and aren't given as values. The clamped permittivity, which follows the same vibrations, rests on a polar vibration so soft, at 21 cm⁻¹, that a small error in the forces would change it by more than a fifth. That vibration's kinetic energy is 73% Pb and 17% O. The polar vibrations' springs are so weak, above all that of the one at 21 cm⁻¹, that an error of 0.06 eV/Å² in the force constants could change the result by more than a quarter.", "The electrons' response keeps r²SCAN's own gap, which is about 3.7 eV on its k-mesh, though a mesh can miss the band edges. The cell is clamped, as above its acoustic resonances, so the part that a piezoelectric strain adds is left out.", "r in pm/V, with its electrons' and its ions' parts in brackets, and x along a and z along c: r₁₁ = +32.6 (+1.31, +31.3), r₄₁ = −8.66 (0.00, −8.66), and symmetry gives the rest.", "The largest coefficient for any polarisation of the light and direction of the field is 34.8 pm/V, for light polarised at θ = 76° from z and φ = −30° from x, and a field along [110]. The clamped permittivity along that field is 60.0.", "Of that coefficient, taken as positive, the electrons give +1.24 pm/V and the ions +33.5. The ions' largest part comes from the vibration at 21 cm⁻¹ (+31.3 pm/V, with its kinetic energy 73% on Pb and 17% on O). With the force constants stiffer by an assumed error of 0.06 eV/Å², the largest r would be about 23.0 pm/V. With them as much softer, it could change far more.", "The electrons' refractive index n at low frequency is 2.050 for light polarised across c and 2.035 along it. A field E changes the refractive index n by −n³rE/2.", "The product n³r reaches 299 pm/V, for about the same light and field as r.", "The ratio of n³r to the clamped permittivity along the field reaches 5.06 pm/V, for light polarised at θ = 76° from z and φ = −30° from x, and a field at θ = 58° from z and φ = −120° from x. There n is 2.049, the clamped permittivity is 50.0, and r is 29.4 pm/V, of which the electrons give +1.05 pm/V and the ions +28.3. The ions' largest part comes from the vibration at 21 cm⁻¹ (+26.4 pm/V, with its kinetic energy 73% on Pb and 17% on O). With the force constants stiffer by an assumed error of 0.06 eV/Å², the r in the largest n³r over the permittivity would be about 19.4 pm/V. With them as much softer, it could change far more."]}, "run_times": {"this_property": ["r²SCAN DFPT Raman tensors and χ⁽²⁾ with their ground state (23 atoms, 12 k-points, 36-point k-mesh for the density and further k-points of its own for the field's response): 87 s on 16 vCPUs (AMD EPYC).", "r²SCAN DFPT Γ-point phonons, permittivity and Born charges with their ground state (23 atoms, 36 k-points, further k-points of its own for the field's response): 63 s on 16 vCPUs (AMD EPYC).", "Together these used 40 vCPU-minutes."]}}